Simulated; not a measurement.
{"formula": "SrMo3O6(PO4)2", "space_group": "P2_1/m", "property": "surface energy and band edges", "of": {"face": "(1 0 0)", "termination": "Sr, with O at 0.63 Å beneath it as cut"}, "method": {"name": "r²SCAN+U (U = 2.7 eV on Mo) on a slab, with HSE06 for the band edges that are marked so", "program": "dft", "known_error": "Magnets with a gap are untested, and on ten faces of other crystals ionisation energies were on average 0.8 eV too low in r²SCAN and 0.4 eV off in HSE06, and up to 1.7 and 1.1 too low. No slab in those tests had a U."}, "notes": ["Those differ slightly, which adds to the error of any difference between the runs, and can by itself fail a check.", "The slab was started in the crystal's magnetic order, and no other was tried at the face.", "The band edges are the crystal's own, and leave out the face's states in the gap.", "The moments are sizes, for each element's outermost atoms, however deep those lie. Each is within a sphere whose radius is about 0.4 of its atom's shortest bond, so a change in that bond at the face changes the value by that alone.", "The cut isn't flat, but goes round some atoms.", "The cut breaks 11.6 Sr–O (2.65 to 2.75 Å) bonds per nm², for the two new faces together.", "In the slab's middle, the orbitals that have a U started from the crystal's own filling. Near its faces they went on from a thinner slab's, which had started from that too. The free atoms were slightly shaken. The outer ions' other fillings weren't searched, and one may lie lower.", "The slab is bare and stoichiometric. A learned potential (PET-OMat) chose its cut and starting positions, from which r²SCAN+U relaxed it, with its middle held. A reconstruction may have been missed.", "The remaining notes are on the crystal's structure and ground state.", "The gap in r²SCAN+U may be too narrow, but a U on Mo or W can also open a gap in a crystal that is really a metal.", "r²SCAN+U can choose the wrong magnetic order, or give one to a crystal that really has none.", "A U can give moments to a compound with one d electron that really has none, as it does the metal SrVO₃, and VO₂, whose ions really pair."], "caution": "Some of these results are doubtful; see the notes after them.", "structure": {"cell": {"a": 8.36, "b": 6.441, "c": 10.668, "beta": 112.74}, "sites": [["Sr", "2e", 0.0111, 0.25, 0.2471], ["Mo", "2e", 0.3352, 0.25, 0.8766], ["Mo", "2e", 0.748, 0.25, 0.5126], ["Mo", "2e", 0.7613, 0.25, 0.8337], ["P", "2e", 0.3431, 0.25, 0.5612], ["P", "2e", 0.3785, 0.25, 0.1998], ["O", "2e", 0.2742, 0.25, 0.6739], ["O", "2e", 0.4377, 0.25, 0.0805], ["O", "2e", 0.5349, 0.25, 0.3331], ["O", "2e", 0.5412, 0.25, 0.6149], ["O", "2e", 0.5589, 0.25, 0.8848], ["O", "2e", 0.8717, 0.25, 0.7029], ["O", "2e", 0.8944, 0.25, 0.4392], ["O", "2e", 0.9289, 0.25, 0.9854], ["O", "4f", 0.2154, 0.0269, 0.861], ["O", "4f", 0.2594, 0.0637, 0.1921], ["O", "4f", 0.2648, 0.0633, 0.4664]], "relaxed_in": "r²SCAN+U (U = 2.7 eV on Mo)", "starting_structure": "a measured one from the Crystallography Open Database", "slab": {"atoms": 120, "thickness_A": 23.1, "surface_cell": {"a": 6.44, "b": 10.67, "gamma": 90.0}}}, "values": {"surface_energy_J_per_m2": 0.5, "ionisation_energy_eV": 4.58, "electron_affinity_eV": 2.65, "ionisation_energy_hse06_eV": 4.68, "electron_affinity_hse06_eV": 2.42, "gap_at_face_eV": 1.39, "filled_surface_states_above_valence_top_eV": 0.38, "empty_surface_states_below_conduction_bottom_eV": 0.16, "tensile_surface_stress_averaged_over_directions_N_per_m": -0.2, "outer_atoms_move_out_from_slab_middle_A": {"Sr": -0.54}, "moment_within_spheres_of_topmost_atoms_μB": {"Mo": 0.41}, "their_moment_within_spheres_in_the_crystal_μB": {"Mo": 0.4}}, "ground_state": {"method": "r²SCAN+U", "program": "dft", "energy_above_hull_meV_per_atom": 1, "magnetic_order": "ferrimagnetic"}, "notes_on_the_results": {"notes": ["In HSE06 the crystal and the slab may have their open shells in different states, so its band edges are less sure.", "The remaining notes are on the crystal's structure and ground state.", "Its opposed Mo moments are equal, as in an antiferromagnet, and it counts as ferrimagnetic only because no symmetry relates their sites.", "A U works against bonds between atoms of Mo or W, and favours moments in their place. In this crystal, atoms of Mo or W have moments, and their polyhedra share edges or faces. Not all such neighbours really bond. But if these do, their moments, their couplings and the gap may be false, and a form with shorter bonds may be more stable. An oxide may also seem much more stable than it is: of 36 with such moments, the U lowered the energy above the hull in 28, and by over 100 meV per atom in 11."]}, "run_times": {"this_property": ["The learned potential PET-OMat, first guess at the structure, which DFT may not use (40 atoms): 12 s on 4 vCPUs (Intel Xeon).", "The learned potential PET-OMat, screening and relaxations of candidate slabs, 4 runs: from 2.3 min (at most 96 atoms, 1 face) to 9.8 min (at most 200 atoms, 5 faces) on 16 vCPUs, summing to 25 min.", "r²SCAN+U relaxation in a fixed cell, 9 runs (spin-polarised): from 85 s (40 atoms, 36 k-points, 7 steps) to 9.6 min (120 atoms, 6 k-points, cell with vacuum, 8 steps) on 16 vCPUs, summing to 42 min.", "r²SCAN+U single point, 13 runs (spin-polarised): from 22 s (40 atoms, 36 k-points) to 6.5 min (120 atoms, 15 k-points, cell with vacuum) on 16 vCPUs, summing to 25 min.", "r²SCAN+U single point with band energies, 4 runs (spin-polarised): from 16 s (40 atoms, 18 k-points, bands at 1 k-point) to 15 min (120 atoms, 15 k-points, bands at 17 k-points, cell with vacuum) on 16 vCPUs (Intel Xeon), summing to 38 min.", "HSE06 single point with band energies (40 atoms, 18 k-points, bands at 1 k-point, spin-polarised): 67 s on 32 vCPUs (AMD EPYC).", "PBEsol+U single point, 2 runs (40 atoms, 9 k-points, spin-polarised): 18 to 19 s each on 4 vCPUs (AMD EPYC).", "PBEsol+U search for the lowest filling of the orbitals (40 atoms, 9 k-points, spin-polarised, light settings): 1.7 min on 4 vCPUs (AMD EPYC).", "HSE06 single point with band energies (40 atoms, 18 k-points, bands at 1 k-point, spin-polarised): 4.4 min on 32 vCPUs (AMD EPYC).", "HSE06 single point, 2 runs (80 atoms, spin-polarised, cell with vacuum): 51 min (6 k-points) and 88 min (4 k-points) on 32 vCPUs.", "HSE06 single point, unfinished (80 atoms, 4 k-points, spin-polarised, cell with vacuum): 15 h on 16 vCPUs (Intel Xeon).", "Together these used 351 vCPU-hours.", "These runs were for 3 cuts of its faces together."]}}